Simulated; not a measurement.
{"formula": "SrPtCu2", "space_group": "R3m", "property": "orbital make-up of the electronic states", "method": {"name": "r²SCAN, with Löwdin's projections of the states", "program": "our DFT code", "known_error": "In our tests on 61 crystals, our DFT code and VASP agreed within 0.05 eV on a centre and 1 point on a share nine times in ten, but another choice of orbitals often changes a share by 10 to 60% of itself, and typically moves a centre by 0.1 eV, or by 0.3 for an early metal's d and 0.7 for a metal's p."}, "notes": ["Our DFT code projects the states on free atoms' orbitals, made orthogonal by Löwdin's method, and our own script averages over energy, so counts and shares are approximate.", "A shell's centre is the mean energy of the middle 80% of its filled states, over all its element's atoms, and its marks are the means around their 10% and 90% points. Its count includes its share of the bonds, so a formally empty shell has one too.", "Energies are from the Fermi level, and states are counted down to −12 eV. A shell may have gaps between its marks, so its centre is a mean and needn't be a level. Weight in a distant band can pull a mark far out, and the centre too.", "Densities of states are of both spins, and are converged to about 5%, except beside narrow peaks and in dips. Those at the Fermi level are averaged over about 0.1 eV, so beside a steep edge they take in its tail.", "The empty d shell of Sr is projected on for the shares, and not for the counts.", "The d shell of Sr is wide enough to take in part of the neighbours' states, so its weight at the Fermi level can be too high.", "These states are calculated without spin–orbit coupling, which would split Pt 5d."], "caution": "Some of these results are doubtful; see the notes after them.", "structure": {"cell": {"a": 4.298, "c": 15.549}, "sites": [["Sr", "3a", 0, 0, 0], ["Pt", "3a", 0, 0, 0.1929], ["Cu", "3a", 0, 0, 0.5043], ["Cu", "3a", 0, 0, 0.8144]], "relaxed_in": "r²SCAN", "starting_structure": "a calculated one from the Alexandria database"}, "values": {"filled_shells": {"Pt 5d": {"electrons_per_atom": 9.4, "centre_eV": -3.18, "lower_mark_eV": -4.8, "upper_mark_eV": -1.3}, "Cu 3d": {"electrons_per_atom": 9.8, "centre_eV": -2.81, "lower_mark_eV": -4.3, "upper_mark_eV": -1.7}}, "states_at_the_fermi_level_per_eV_per_atom": 0.37, "mean_states_per_eV_per_atom_in_ranges_from_the_fermi_level": {"−1.5 to 0 eV": 0.55, "−0.3 to 0 eV": 0.37, "0 to 0.3 eV": 0.42, "0 to 1.5 eV": 0.42}, "shares_at_the_fermi_level_percent": {"Sr 4d": 24, "Pt 5d": 17, "Cu 3d": 16, "the rest": 42}, "states_at_the_fermi_level_per_eV_per_atom_of_its_element": {"Sr 4d": 0.36, "Pt 5d": 0.26, "Cu 3d": 0.12}}, "ground_state": {"method": "r²SCAN", "program": "our DFT code", "energy_above_hull_meV_per_atom": 65, "magnetic_order": "none"}, "notes_on_the_results": {"notes": ["Within 1.5 eV of the Fermi level the density of states, per eV and atom and averaged over about 0.1 eV, is highest (0.88) at the lower end of that range. Within 1.5 eV of the Fermi level it is lowest (0.33) at +0.70 eV.", "The rest of the states lies in shells that aren't named, such as most elements' outer s, or in no orbital, as between the atoms. At the Fermi level it is so large that the named shells are a poor description. Most metals' empty p shells aren't projected on, so their neighbours' counts and shares take in part of that weight."]}, "run_times": {"this_property": ["Our DFT code, r²SCAN single point with density of states, 2 runs (4 atoms, 10×10×10 k-mesh, 18×18×18 k-mesh for the density of states): 85 s to 2.2 min each on 4 vCPUs (Intel Xeon).", "Of these, the runs added for the analysis of the shells (methods run: r²SCAN) used 5.7 vCPU-minutes.", "Of these, the runs added for the analysis of the Fermi level (methods run: r²SCAN) used 9.0 vCPU-minutes.", "A calculation may also rest on runs that weren't added for it."]}}